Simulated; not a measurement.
{"material": "amorphous In₆₆Sn₂₀Mg₁₄ oxide", "family": "amorphous oxide semiconductors", "design": {"base": "In", "second": "Mg", "second_percent": 14, "third": "Sn", "third_percent": 20, "fourth": null, "fourth_percent": 0}, "nominal_atomic_percent": {"In": 26.09, "Mg": 5.53, "O": 60.47, "Sn": 7.91}, "method": "One cell of this glass, which learned potentials quenched from the melt and DFT then relaxed. One cell's values scatter about the glass's. Springs kept the hot anions from pairing. So fast a quench leaves more disorder than a real glass has, and the composition may really crystallise or unmix. VASP then calculated the cells in r²SCAN+rVV10 at one k-point, without spin. A cell counts as relaxed if no force is over 0.15 eV/Å. A learned potential proposes how the ions follow a strain or a field, and directions in which it slides are pinned. That can leave one cell's modulus a fifth too high. The moduli are Voigt's averages, an upper bound. Neighbours are counted within 1.32 times the cation's usual distance to its three nearest anions, and their means are over the cations. The mean bond length averages each kind of bond's median. The formation energy is from the elements' crystals and molecules, whose runs had their own cutoff and k-meshes, with no correction. The electrons' responses are plain r²SCAN's. ε∞ is from our DFT code, by perturbation theory on a 3×3×3 mesh, with the cells as VASP had relaxed them. The ions' part of κ is VASP's, with Born charges from a finite field at one k-point. The spectrum is VASP's, of independent electrons on a 3×3×3 mesh, with the empty bands raised by HSE06's shift. Tauc's line is fitted where α is 30,000 to 200,000 per cm, and no gap is given where it ends well below the cells' lowest transitions. The index is at 633 nm, from our DFT code's ε∞, with that spectrum's dispersion.", "check_against_measurements": {"summary": "Against measurements on dense films and bulk glasses of oxides and oxynitrides, this method's mean error, and its root-mean-square error in a change, were: density 1% low and 5% (45 cases); Young's modulus 18% low and 21% (29 cases); index 1% high and 3% (34 cases); dielectric constant κ 3% low and 37% (76 cases); Tauc gap 13% low and 23% (31 cases, and 1 with no value). Over amorphous materials of all sorts, they were 1% high and 2% for 50 bond lengths, and 1% high and 13% for 53 coordination numbers. No formation energy or thermal conductivity was compared. Those cases had ε∞ from VASP's finite field at one k-point, so the index and κ with our DFT code's ε∞ haven't been compared with measurements.", "properties": {"density": {"bar": "met", "least_change_taken_as_resolved": "12%"}, "Young's modulus": {"bar": "missed, with an error in a change of 21% (23% among films), against a bar of 11% and 64% for predicting no change", "least_change_taken_as_resolved": "26%"}, "refractive index": {"bar": "missed, with an error in a change of 4.1% among films, against a bar of 3.5% and 19% for predicting no change", "least_change_taken_as_resolved": "7%"}, "dielectric constant κ": {"bar": "missed, with an error in a change of 37% (45% among films), against a bar of 15% and 90% for predicting no change", "least_change_taken_as_resolved": "57%"}, "mean bond length": {"bar": "missed, with an error in a change of 2.7% among films, against a bar of 2% and 22% for predicting no change", "least_change_taken_as_resolved": "4%"}, "mean coordination number": {"bar": "missed, with an error in a change of 13% (15% among films), against a bar of 10% and 69% for predicting no change", "least_change_taken_as_resolved": "17%"}}}, "atoms_in_the_cell": {"In": 26, "Mg": 6, "O": 61, "Sn": 8}, "density_g_per_cm3": 6.63, "youngs_modulus_gpa": 121.425, "mean_coordination": 5.775, "mean_bond_length_angstrom": 2.131, "formation_energy_ev_per_atom": -1.925, "static_dielectric_constant": 16.213, "refractive_index": 2.178, "bulk_modulus_gpa": 120.482, "shear_modulus_gpa": 45.579, "electronic_dielectric_constant": 4.429, "hse06_gap_between_levels_at_gamma_ev": 1.903, "failures": [], "structure_from_the_learned_potential": {"cubic_cell_side_angstrom": 10.829, "positions_angstrom": {"In": [[4.81, 2.807, 8.118], [6.271, 5.479, 6.721], [8.85, 8.125, 2.666], [2.004, 4.611, 10.793], [1.276, 1.725, 1.346], [8.792, 8.856, 9.686], [7.031, 0.774, 9.328], [10.306, 2.311, 3.962], [5.407, 0.051, 6.164], [8.201, 2.324, 6.674], [3.341, 9.8, 2.943], [5.657, 2.692, 4.291], [4.758, 1.897, 1.207], [0.874, 9.555, 0.375], [8.273, 0.533, 1.696], [2.057, 4.172, 3.927], [5.667, 8.2, 8.182], [1.514, 7.107, 2.54], [9.575, 2.552, 10.127], [5.909, 8.854, 1.147], [5.891, 8.011, 4.589], [10.529, 0.025, 7.725], [0.412, 9.91, 4.134], [7.406, 3.618, 1.507], [2.278, 1.481, 6.26], [3.783, 10.583, 9.456]], "Mg": [[3.209, 7.652, 10.558], [0.948, 6.694, 5.385], [1.954, 2.09, 9.346], [8.75, 7.646, 6.461], [10.293, 4.952, 1.971], [2.888, 8.931, 6.107]], "O": [[1.254, 5.391, 8.663], [1.588, 8.248, 9.663], [1.359, 2.361, 4.727], [9.214, 4.124, 8.366], [5.495, 4.063, 0.815], [7.981, 9.332, 0.874], [8.92, 1.378, 8.485], [7.558, 6.559, 5.231], [6.519, 1.872, 2.434], [1.752, 4.807, 6.087], [4.203, 6.678, 8.849], [9.648, 3.701, 5.58], [1.349, 10.407, 6.242], [5.109, 1.324, 9.998], [10.284, 10.27, 9.824], [10.751, 8.734, 2.11], [9.497, 0.699, 5.997], [6.977, 9.274, 6.119], [6.431, 4.654, 3.262], [4.342, 9.527, 4.751], [10.097, 1.289, 1.015], [1.801, 8.357, 4.353], [7.233, 9.326, 3.367], [10.32, 6.291, 6.765], [2.034, 0.333, 10.446], [9.46, 0.389, 3.459], [4.45, 4.384, 6.703], [9.54, 8.74, 4.773], [4.745, 8.847, 10.224], [8.885, 3.511, 3.017], [4.788, 10.597, 1.696], [2.594, 8.552, 1.41], [0.687, 3.069, 10.36], [0.846, 5.937, 0.95], [9.663, 6.97, 9.744], [3.253, 1.404, 8.102], [6.985, 1.099, 5.05], [2.04, 7.368, 6.985], [4.257, 1.655, 5.503], [6.41, 4.384, 8.759], [7.459, 6.826, 7.929], [3.733, 5.933, 0.622], [3.533, 4.172, 9.21], [6.702, 6.498, 10.57], [8.763, 6.117, 2.645], [0.409, 5.742, 3.781], [7.039, 3.815, 5.647], [9.925, 8.77, 7.675], [7.058, 9.599, 8.956], [4.033, 3.461, 3.121], [5.44, 7.345, 2.579], [8.853, 4.418, 0.238], [6.34, 1.551, 7.525], [4.261, 9.697, 7.552], [0.685, 3.389, 2.461], [1.65, 0.178, 2.8], [7.687, 1.853, 0.129], [2.96, 2.701, 0.606], [4.987, 7.132, 6.314], [3.128, 5.956, 3.482], [0.742, 2.351, 7.653]], "Sn": [[8.224, 10.351, 4.899], [0.411, 7.306, 8.375], [5.133, 5.301, 10.074], [0.055, 4.264, 7.177], [8.256, 4.967, 4.268], [8.199, 5.569, 9.467], [3.057, 5.62, 7.488], [4.703, 5.364, 2.424]]}}, "structure_relaxed_by_dft": {"cubic_cell_side_angstrom": 10.819, "positions_angstrom": {"In": [[4.806, 2.8, 8.12], [6.272, 5.467, 6.719], [8.846, 8.111, 2.662], [1.997, 4.615, 10.778], [1.276, 1.727, 1.353], [8.793, 8.846, 9.681], [7.024, 0.768, 9.32], [10.284, 2.3, 3.963], [5.399, 0.05, 6.152], [8.198, 2.323, 6.676], [3.346, 9.784, 2.94], [5.653, 2.693, 4.293], [4.748, 1.889, 1.21], [0.868, 9.563, 0.382], [8.26, 0.539, 1.689], [2.049, 4.158, 3.919], [5.668, 8.193, 8.173], [1.505, 7.109, 2.535], [9.567, 2.549, 10.115], [5.908, 8.832, 1.142], [5.886, 7.991, 4.584], [10.518, 0.02, 7.712], [0.412, 9.908, 4.144], [7.398, 3.626, 1.507], [2.276, 1.487, 6.254], [3.775, 10.565, 9.447]], "Mg": [[3.208, 7.65, 10.547], [0.941, 6.692, 5.374], [1.953, 2.086, 9.342], [8.743, 7.646, 6.451], [10.276, 4.949, 1.961], [2.889, 8.924, 6.101]], "O": [[1.264, 5.394, 8.657], [1.594, 8.263, 9.648], [1.35, 2.35, 4.721], [9.198, 4.12, 8.352], [5.489, 4.066, 0.821], [7.973, 9.333, 0.864], [8.91, 1.369, 8.474], [7.555, 6.559, 5.226], [6.509, 1.875, 2.435], [1.758, 4.796, 6.076], [4.202, 6.673, 8.842], [9.643, 3.695, 5.575], [1.35, 10.397, 6.24], [5.104, 1.319, 9.991], [10.283, 10.265, 9.803], [10.741, 8.735, 2.113], [9.491, 0.698, 5.984], [6.969, 9.257, 6.119], [6.414, 4.656, 3.282], [4.343, 9.51, 4.748], [10.094, 1.266, 1.001], [1.8, 8.351, 4.352], [7.222, 9.306, 3.362], [10.308, 6.281, 6.763], [2.039, 0.339, 10.449], [9.444, 0.382, 3.45], [4.452, 4.37, 6.69], [9.532, 8.729, 4.77], [4.748, 8.837, 10.212], [8.871, 3.507, 3.013], [4.8, 10.583, 1.699], [2.596, 8.549, 1.404], [0.684, 3.076, 10.346], [0.842, 5.938, 0.95], [9.665, 6.958, 9.732], [3.249, 1.399, 8.094], [6.978, 1.097, 5.043], [2.043, 7.362, 6.972], [4.245, 1.647, 5.483], [6.412, 4.378, 8.762], [7.457, 6.822, 7.926], [3.728, 5.935, 0.627], [3.534, 4.168, 9.202], [6.702, 6.499, 10.566], [8.729, 6.102, 2.623], [0.384, 5.741, 3.775], [7.04, 3.809, 5.649], [9.919, 8.76, 7.659], [7.06, 9.586, 8.942], [4.019, 3.455, 3.127], [5.433, 7.329, 2.577], [8.853, 4.422, 0.241], [6.33, 1.547, 7.515], [4.257, 9.686, 7.542], [0.673, 3.389, 2.458], [1.656, 0.18, 2.805], [7.673, 1.869, 0.125], [2.958, 2.708, 0.609], [4.976, 7.11, 6.309], [3.115, 5.955, 3.486], [0.743, 2.351, 7.645]], "Sn": [[8.21, 10.339, 4.892], [0.419, 7.308, 8.365], [5.129, 5.298, 10.072], [0.056, 4.262, 7.172], [8.257, 4.965, 4.266], [8.199, 5.565, 9.464], [3.064, 5.621, 7.47], [4.688, 5.352, 2.43]]}}, "run_times": ["r²SCAN response to a field in our DFT code, 4 runs (99 to 101 atoms): 26 to 29 s each on one H100."]}